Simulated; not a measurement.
{"formula": "CaTi3O7", "space_group": "Pnma", "property": "Bader charges", "method": {"name": "r²SCAN, with Bader's analysis of the density", "program": "our DFT code", "known_error": "In our tests on over 100 crystals, our DFT code's and VASP's mean charges of an element differed by 0.01 e in the median, and by about 0.3 e at most, in perchlorates, where our DFT code's match a calculation with all the electrons."}, "notes": ["Sites are numbered by element in the order of the structure's list, and are given only where an element's atoms differ by 0.05 e or more.", "A Bader charge is not an oxidation state: in a salt it's usually smaller, and in an alloy it also counts how the atoms share the space.", "Our own script averages the atoms' charges, and gives any maximum of the density on a bond between two like atoms of a non-metal or metalloid to those atoms.", "The remaining notes are on the crystal's structure and ground state.", "In a wide-gap oxide of Ti, V, Nb, Ta, Mo or W, the gap in r²SCAN is typically 0 to 15% below the measured edge of absorption, by our tests."], "values": {"mean_charges_e": {"Ca": 1.65, "Ti": 2.24, "O": -1.2}, "charges_of_unlike_sites_e": {"O1": -1.07, "O2": -1.06, "O3": -1.29, "O4": -1.3}, "mean_basin_volumes_Å3": {"Ca": 12.0, "Ti": 7.9, "O": 15.7}}, "structure": {"cell": {"a": 10.282, "b": 10.553, "c": 5.375}, "sites": [["Ca", "4c", 0.0783, 0.25, 0.1924], ["Ti", "4c", 0.2939, 0.25, 0.7075], ["Ti", "8d", 0.1859, 0.5211, 0.7163], ["O", "4c", 0.4564, 0.25, 0.6892], ["O", "8d", 0.0314, 0.5667, 0.7351], ["O", "8d", 0.227, 0.1209, 0.4741], ["O", "8d", 0.2326, 0.1206, 0.9516]], "relaxed_in": "r²SCAN", "starting_structure": "a calculated one from the Materials Project"}, "ground_state": {"method": "r²SCAN", "program": "our DFT code", "energy_above_hull_meV_per_atom": 92, "magnetic_order": "none"}, "run_times": {"this_property": ["Our DFT code, r²SCAN single point with Bader charges (44 atoms, 72 k-points): 24 s on 16 vCPUs (AMD EPYC)."]}}